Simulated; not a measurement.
{"formula": "CsErSiS4", "space_group": "P2_12_12_1", "property": "lattice thermal conductivity", "of": {"temperature_K": 600}, "method": {"name": "the phonons' Boltzmann equation with three-phonon, four-phonon and isotope scattering, and wave-like tunnelling between branches, on forces from r²SCAN+rVV10", "program": "Our DFT code, phono3py 4.13 and FourPhonon 1.3, with our own scripts for the force constants", "known_error": "In our test of r²SCAN near 300 K on 7 crystals with such strongly damped phonons, it was typically a factor of 1.4 from the measured value, and mostly too low."}, "notes": ["The conductivity is a mean over directions, for the perfect lattice as it is at 0 K, whether or not that survives to this temperature.", "The force constants were fitted to the forces in 70 randomly displaced supercells, with Born charges found by perturbation theory in our DFT code with r²SCAN.", "The strongest bonds set the cubic forces' share, which says little of a loosely held atom.", "The carriers' medians are weighted by the heat that each mode carries, and that of the free path needn't be the product of the other two. These medians follow whichever modes still carry the heat, so more scattering can raise them.", "The carriers' speed along a direction is only its part that way, and the figures that name no direction are of the mean.", "Branches are counted from the lowest at each wavevector.", "The phonons' mesh has 189 wavevectors, and a listed mode's share of the heat is that of all its equivalent wavevectors together. The modes nearest Γ also stand for the longer waves that the mesh misses, so their shares, and those of the lowest frequencies, depend on the mesh. The four-phonon rates are sampled at random, so the lifetime and share of a mode that is scattered mostly that way can be far off.", "Tunnelling between branches is in the conductivity, and is left out of the shares of the heat and of the medians.", "The 4f levels of Er, which scatter phonons and hold heat in a real crystal, are left out.", "Wavevectors q are in the reciprocal axes of the conventional cell.", "Our tests of these vibrations against measurement had no crystal with a partly filled 4f shell in the core.", "The remaining notes are on the crystal's structure and ground state.", "Er is calculated as trivalent, with its 4f electrons held in the core, so their moment and levels are left out. Its PAW file is pslibrary's, regenerated with an added f projector that was set by agreement with VASP.", "The gap in r²SCAN+rVV10 is usually too narrow, but the 4f levels that are left out, above all Pr's and Tb's, can really lie inside a wide gap, and make the real one narrower still."], "caution": "Some of these results are doubtful; see the notes after them.", "values": {"conductivity_W_per_m_K": 0.57, "conductivity_by_axis_W_per_m_K": {"a": 0.59, "b": 0.8, "c": 0.31}, "isotopically_pure_conductivity_W_per_m_K": 0.57, "conductivity_in_100_nm_grains_W_per_m_K": 0.52, "conductivity_by_axis_within_one_100_nm_grain_W_per_m_K": {"a": 0.55, "b": 0.74, "c": 0.27}, "frequency_below_which_heat_is_carried_in_100_nm_grains_cm-1": {"50%": 43, "90%": 173}, "percent_of_heat_by_the_lowest_three_branches_in_100_nm_grains": 31, "lattice_thermal_diffusivity_mm2_per_s": 0.37, "isochoric_heat_capacity_MJ_per_m3_K": 1.54, "heat_carriers": {"median_free_path_nm": 5.5, "median_speed_km_per_s": 1.6, "median_lifetime_ps": 3.6, "percent_of_heat_capacity_that_carries_half_the_heat": 1.5}, "heat_carriers_along_the_best_direction": {"median_speed_km_per_s": 1.2, "median_lifetime_ps": 3.3, "percent_of_heat_capacity_that_carries_half_the_heat": 1.5}, "heat_carriers_along_the_worst_direction": {"median_speed_km_per_s": 1.3, "median_lifetime_ps": 6.5, "percent_of_heat_capacity_that_carries_half_the_heat": 0.18}, "frequency_below_which_heat_is_carried_cm-1": {"50%": 40, "90%": 149}, "percent_of_heat_by_frequency_cm-1": {"0 to 50": 64, "50 to 100": 23, "100 to 150": 3, "150 to 200": 3, "200 to 250": 1, "250 to 300": 2, "over 300": 3}, "percent_of_heat_by_branch": {"1": 14, "2": 14, "3": 7, "4": 6, "5": 10, "6": 7, "7 to 84": 41}, "modes_that_carry_the_most_heat": [{"branch": 1, "at": "q = (0, 1/7, 0)", "equivalent_wavevectors": 2, "frequency_cm-1": 13, "speed_km_per_s": 1.9, "lifetime_ps": 25, "percent_of_heat": 2.9}, {"branch": 2, "at": "q = (1/9, 0, 0)", "equivalent_wavevectors": 2, "frequency_cm-1": 12, "speed_km_per_s": 1.9, "lifetime_ps": 28, "percent_of_heat": 2.3}, {"branch": 3, "at": "q = (1/9, 0, 0)", "equivalent_wavevectors": 2, "frequency_cm-1": 21, "speed_km_per_s": 2.8, "lifetime_ps": 11, "percent_of_heat": 2.1}, {"branch": 2, "at": "q = (1/9, 1/7, 1/3)", "equivalent_wavevectors": 8, "frequency_cm-1": 24, "speed_km_per_s": 1.9, "lifetime_ps": 6.5, "percent_of_heat": 2.0}, {"branch": 2, "at": "q = (1/9, 0, 1/3)", "equivalent_wavevectors": 4, "frequency_cm-1": 19, "speed_km_per_s": 1.9, "lifetime_ps": 12, "percent_of_heat": 2.0}, {"branch": 1, "at": "q = (1/9, 0, 1/3)", "equivalent_wavevectors": 4, "frequency_cm-1": 16, "speed_km_per_s": 1.8, "lifetime_ps": 14, "percent_of_heat": 2.0}, {"branch": 5, "at": "q = (0, 0, 1/3)", "equivalent_wavevectors": 2, "frequency_cm-1": 23, "speed_km_per_s": 2.5, "lifetime_ps": 12, "percent_of_heat": 1.9}, {"branch": 3, "at": "q = (0, 1/7, 1/3)", "equivalent_wavevectors": 4, "frequency_cm-1": 22, "speed_km_per_s": 2.1, "lifetime_ps": 8.6, "percent_of_heat": 1.8}], "heat_capacity_weighted_anharmonic_linewidth_percent_of_frequency": 4.8, "cubic_forces_at_classical_thermal_displacements_percent_of_harmonic": 24, "four_phonon_percent_of_heat_carrying_phonons_scattering": 17, "tunnelling_percent_of_conductivity": 26}, "structure": {"cell": {"a": 6.267, "b": 6.633, "c": 17.537}, "sites": [["Cs", "4a", 0.001, 0.0102, 0.0309], ["Er", "4a", 0.2078, 0.5186, 0.7281], ["Si", "4a", 0.2098, 0.0205, 0.3324], ["S", "4a", 0.0571, 0.5155, 0.0955], ["S", "4a", 0.0641, 0.7465, 0.8528], ["S", "4a", 0.1021, 0.2459, 0.8437], ["S", "4a", 0.1055, 0.0769, 0.2196]], "relaxed_in": "r²SCAN+rVV10", "starting_structure": "a measured one from the Crystallography Open Database"}, "ground_state": {"method": "r²SCAN+rVV10", "program": "our DFT code", "energy_above_hull_meV_per_atom": 0, "magnetic_order_without_4f_moments": "none"}, "notes_on_the_results": {"notes": ["The conductivity would be 19% higher without four-phonon scattering, and 2% lower in the relaxation-time approximation.", "Our own correction for the longest sound waves, which phono3py's mesh samples poorly, gives 9% of the conductivity.", "The grains' walls are taken to scatter every phonon. The conductivity in grains includes 0.15 W/(m K) of tunnelling, which was calculated again with the walls' scattering added to the modes' widths. The values by axis within one grain include tunnelling.", "Tunnelling isn't calculated again for the mean values without four-phonon scattering and with one isotope of each element, but is held at 0.15 W/(m K).", "By the fitted force constants, the lowest optical mode at Γ is 19 cm⁻¹, moving the atoms mostly along a, with 52% of its kinetic energy on Er and 37% on S; and the lowest mode of the waves that double the cell, at q = (0, 0, 1/2), is 12 cm⁻¹, moving the atoms mostly along a, with 40% of its kinetic energy on Er, 30% on S and 23% on Cs. Under 40 cm⁻¹ the fit can be off by tens of cm⁻¹, and can hide a weak instability. A mode can be low because its atoms are heavy, so these shares needn't show which atom is held most loosely.", "At 600 K its phonons are strongly damped. Heat then also shifts their frequencies, which is left out, and can change the value by a third or more.", "A separate calculation of its harmonic spectrum, by frozen waves, found no imaginary mode at its own wavevectors."]}, "run_times": {"this_property": ["Drawing of randomly displaced supercells: 2 s on 4 vCPUs (AMD EPYC).", "Our DFT code, r²SCAN+rVV10 single point, 74 runs: from 13 s (84 atoms, 4 k-points) to 74 s (140 atoms, 8 k-points) on 16 vCPUs (AMD EPYC), summing to 34 min.", "Our DFT code, r²SCAN DFPT permittivity and Born charges with their ground state (28 atoms, 18 k-points, 4×4×4 k-mesh for the field's response in a reduced basis): 6.0 min on 16 vCPUs (AMD EPYC).", "phono3py and FourPhonon, phonon Boltzmann transport with three-phonon scattering and randomly sampled four-phonon processes, after a fit of force constants to given forces (28 atoms, 189 three-phonon q-points): 7.8 min on 16 vCPUs (AMD EPYC).", "Together these used 13 vCPU-hours."]}}